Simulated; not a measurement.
{"formula": "Ag2ZrF8", "space_group": "P-3m1", "property": "orbital make-up of the electronic states", "method": {"name": "r²SCAN, with Löwdin's projections of the states", "program": "our DFT code", "known_error": "In our tests on 61 crystals, our DFT code and VASP agreed within 0.05 eV on a centre and 1 point on a share nine times in ten, but another choice of orbitals often changes a share by 10 to 60% of itself, and typically moves a centre by 0.1 eV, or by 0.3 for an early metal's d and 0.7 for a metal's p."}, "notes": ["Our DFT code projects the states on free atoms' orbitals, made orthogonal by Löwdin's method, and our own script averages over energy, so counts and shares are approximate.", "A shell's centre is the mean energy of the middle 80% of its filled states, over all its element's atoms, and its marks are the means around their 10% and 90% points. Its count includes its share of the bonds, so a formally empty shell has one too.", "What a shell has below the lowest energy that is counted, as in the 2s bands of N, O and F, is left out, so its count can be short.", "Energies are from the valence-band top, and states are counted down to −12 eV. A shell may have gaps between its marks, so its centre is a mean and needn't be a level. Weight in a distant band can pull a mark far out, and the centre too.", "The shares of the highest filled and the lowest empty state are means over any states that are degenerate with them. Those within 0.3 eV can differ, since a flatter band nearby can outweigh that state.", "The rest of the states lies in shells that aren't named, such as most elements' outer s, or in no orbital, as between the atoms. Most metals' empty p shells aren't projected on, so their neighbours' counts and shares take in part of that weight.", "The remaining notes are on the crystal's structure and ground state.", "r²SCAN can choose the wrong magnetic order, or give one to a crystal that really has none."], "caution": "The crystal's structure or ground state is in some doubt; see the notes after the results.", "structure": {"cell": {"a": 6.789, "c": 4.148}, "sites": [["Ag", "2d", "1/3", "2/3", 0.2633], ["Zr", "1a", 0, 0, 0], ["F", "2d", "1/3", "2/3", 0.7632], ["F", "6i", 0.1456, 0.8544, 0.2547]], "relaxed_in": "r²SCAN", "starting_structure": "a calculated one from the Alexandria database"}, "values": {"filled_shells": {"Ag 4d": {"electrons_per_atom": 9.3, "centre_eV": -1.83, "lower_mark_eV": -4.2, "upper_mark_eV": -0.4}, "Zr 4d": {"electrons_per_atom": 1.5, "centre_eV": -3.68, "lower_mark_eV": -4.7, "upper_mark_eV": -1.7}, "F 2p": {"electrons_per_atom": 5.6, "centre_eV": -2.6, "lower_mark_eV": -4.4, "upper_mark_eV": -0.8}}, "shares_within_0.3_eV_of_the_valence_band_top_percent": {"Ag 4d": 56, "F 2p": 42, "the rest": 2}, "shares_within_0.3_eV_of_the_conduction_band_bottom_percent": {"Ag 4d": 60, "F 2p": 34, "Zr 4d": 1, "the rest": 5}, "shares_of_the_highest_filled_state_percent": {"Ag 4d": 51, "F 2p": 46, "the rest": 3}, "shares_of_the_lowest_empty_state_percent": {"Ag 4d": 63, "F 2p": 32, "the rest": 5}}, "ground_state": {"method": "r²SCAN", "program": "our DFT code", "energy_above_hull_meV_per_atom": 124, "magnetic_order": "antiferromagnetic"}, "notes_on_the_results": {"notes": ["The remaining notes are on the crystal's structure and ground state.", "Without a U, the gap in r²SCAN of a compound with moments on an open d shell can be several times too narrow."]}, "run_times": {"this_property": ["Our DFT code, r²SCAN single point with density of states (22 atoms, 100 k-points, 700-point k-mesh for the density of states, spin-polarised): 31 s on 16 vCPUs (AMD EPYC)."]}}